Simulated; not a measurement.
{"property": "XPS core-level shifts at a defect", "host": "crystalline InGaZnO₄, with Ga and Zn ordered in rows", "formula": "InGaZnO4", "space_group": "P2/m", "defect": "Li on a site of Zn", "symbol": "Li_Zn(-1)", "charge": -1, "series": ["Core-level shifts of the host's atoms around a guest on a site of Zn in crystalline InGaZnO₄, with Ga and Zn ordered in rows"], "method": "Every value is calculated by DFT, and not measured, in the plane-wave PAW program VASP 6.6.1. The cell has 168 sites, on a lattice from r²SCAN in our DFT code, with one mean-value k-point, a cutoff of 410 eV, a finer grid for the density than usual and the PAW files Ga_d_GW, In_d, Li_GW, O and Zn. The start is the lowest state of this charge in an earlier search of many sites, shapes and spins, in r²SCAN and HSE06. Its relaxation is in the meta-GGA r²SCAN, as a closed shell. That state's bonds, charges and core levels are used to choose at most three atoms, within 5.5 Å of the defect. On that structure, r²SCAN, the screened hybrid HSE06 and the GGA PBEsol give each one's binding energy as the difference of two total energies (ΔSCF), without and with a whole core hole. Its electron leaves the cell, the valence electrons relax, and the atoms and the other core electrons are held. The hole has no spin, and there is no spin–orbit coupling. Such an energy holds a constant of the PAW file, so only its shift is given, from a reference in the same supercell. Our own code aligns each cell with the perfect one by its far atoms' core levels, and takes out the potential of a charged defect's images, as Kumagai and Oba's point charges (Phys. Rev. B 89, 195205) in the crystal's calculated static permittivity. Bader charges are from critic2, with the smooth valence density summed in the whole density's basins, so they can differ from all-electron ones. The warm-ups start from neutral atoms' density, which in a charged cell draws a harmless warning from VASP's mixer (BRMIX).", "definitions": "A positive shift is to a higher binding energy. It's that between two peaks of one sample, with one Fermi level, in the limit of few defects. A defect that moves the Fermi level also moves all the peaks together, which isn't counted. A charged defect's own potential is counted, with no screening by free carriers or by a nearby defect of the other sign. The initial-state part is from the Kohn–Sham core level in the ground state, and the screening part is the rest, which is negative where the electrons screen the hole better than at the reference. The final state is the one that an SCF with a closed shell reached, and there are no satellites, widths or intensities. Few atoms lie beside a dilute defect, so a shift doesn't show that its peak could be seen. A small v is a vacancy.", "lab_check": "This method missed its lab check, whose mark was a mean miss of 25%. On 36 shifts of a host's atom with one or two known bonds changed, r²SCAN's mean miss was 0.63 eV, or 56% of the measured shifts' mean size (59% in HSE06 and 52% in PBEsol). Of the 34 that were measured at 0.3 eV or more, it gave 33 the right sign and 1 almost no shift, but it gave the smaller shift of Si–H in silicon the wrong sign. All are lines of O, C, Si, Ge or As, so no metal's line was checked, and none was measured at a lone defect in a bulk crystal. They are of the same bond at a surface, at an interface or in a film, where its strain, screening and charge differ. Our shift was too large in 13 of the 14 where our defect was charged (mostly O–H), and too small in 15 of the 22 where it was neutral. On 6 shifts between two forms of a guest, mostly in heavily doped or implanted samples, r²SCAN's mean miss was 2.55 eV (89%), with every sign right. Most of that miss is from two shifts in SiO₂ between forms of opposite charge, which it made about 2.5 times too large.", "known_error": "In our tests in r²SCAN, a cell about twice as large moved 35 shifts at 16 charged defects by a mean 0.02 eV (1.5% of their mean size) and at most 0.08, and 12 shifts at 6 neutral ones by a mean 0.04 eV (6%) and at most 0.15, at a deep defect in silicon. A cutoff of 600 eV with harder PAW files for the light elements moved 20 shifts by a mean 0.01 eV (0.7%). Like atoms' core levels in the perfect cells differ by up to 0.04 eV, and mostly by under 0.01, so a shift of under 0.1 eV means little. Searching 61 defects again, with three times the random moves, found a lower state at 7 of their 183 stable charges (4%).", "notes": ["Li's own line isn't given, as this defect is the reference for Li's other forms in this crystal."], "lines": [{"line": "O 1s", "atom": "O5", "which": "the O whose bonds the defect changes most, or one of several such, which is on or near a site of its own, 2.0 Å from the nearest part of the defect", "neighbours_in_r²SCAN": "2 Ga at 1.87 Å, 1 Li at 2.02 Å and 1 Zn at 2.25 Å", "Bader_charge_in_r²SCAN_e": -1.32, "against": "the line of O on the same kind of site in the perfect crystal", "shift_eV": {"r²SCAN": -0.76, "HSE06": -0.78, "PBEsol": -0.75}, "shift_from_the_mean_line_of_all_its_sites_eV": {"r²SCAN": -0.5, "HSE06": -0.51, "PBEsol": -0.48}, "agreement_between_methods": "The three methods agree on the sign. They span 0.03 eV, or 4% of their mean size.", "parts_in_r²SCAN_eV": {"initial_state": -0.85, "screening": 0.09}, "alignment_and_images_included_in_r²SCAN_eV": -0.31, "reference_sites_in_r²SCAN": [{"share": 0.25, "neighbours": "2 Ga at 1.88 to 2.15 Å and 2 Zn at 1.97 to 1.98 Å", "Bader_charge_e": -1.3, "shift_from_the_mean_eV": 0.07}, {"is_this_atom's": true, "share": 0.25, "neighbours": "2 Ga at 1.89 to 1.90 Å and 2 Zn at 1.99 to 2.34 Å", "Bader_charge_e": -1.3, "shift_from_the_mean_eV": 0.27}, {"share": 0.25, "neighbours": "1 Zn at 1.98 Å and 3 In at 2.15 to 2.17 Å", "Bader_charge_e": -1.28, "shift_from_the_mean_eV": -0.24}, {"share": 0.25, "neighbours": "1 Ga at 1.94 Å and 3 In at 2.21 to 2.23 Å", "Bader_charge_e": -1.3, "shift_from_the_mean_eV": -0.1}]}, {"line": "Ga 2p", "atom": "Ga7", "which": "of the Ga at and around the defect, the one with the largest initial-state shift, which is on or near a site of its own, 3.1 Å from the nearest part of the defect", "neighbours_in_r²SCAN": "5 O at 1.87 to 2.05 Å", "Bader_charge_in_r²SCAN_e": 1.93, "against": "the line of Ga in the perfect crystal", "shift_eV": {"r²SCAN": -0.48, "HSE06": -0.49, "PBEsol": -0.45}, "agreement_between_methods": "The three methods agree on the sign. They span 0.04 eV, or 8% of their mean size.", "parts_in_r²SCAN_eV": {"initial_state": -0.49, "screening": 0.01}, "alignment_and_images_included_in_r²SCAN_eV": -0.31, "reference_sites_in_r²SCAN": [{"neighbours": "5 O at 1.88 to 2.15 Å", "Bader_charge_e": 1.93}]}, {"line": "Zn 2p", "atom": "Zn9", "which": "of the Zn at and around the defect, the one with the largest initial-state shift, which is on or near a site of its own, 3.2 Å from the nearest part of the defect", "neighbours_in_r²SCAN": "5 O at 1.96 to 2.25 Å", "Bader_charge_in_r²SCAN_e": 1.34, "against": "the line of Zn in the perfect crystal", "shift_eV": {"r²SCAN": -0.44, "HSE06": -0.46, "PBEsol": -0.42}, "agreement_between_methods": "The three methods agree on the sign. They span 0.04 eV, or 9% of their mean size.", "parts_in_r²SCAN_eV": {"initial_state": -0.46, "screening": 0.02}, "alignment_and_images_included_in_r²SCAN_eV": -0.31, "reference_sites_in_r²SCAN": [{"neighbours": "5 O at 1.97 to 2.34 Å", "Bader_charge_e": 1.33}]}], "structure_in_r²SCAN": {"shape": "One Li lies on a 5-fold site of Zn, with 5 O at 1.95 to 2.45 Å.", "largest_force_eV_per_Å": 0.03, "triplet_above_the_closed_shell_at_this_structure_and_k_point_eV": 2.62, "nearest_and_most_shifted_atoms": {"columns": "atom, x, y and z (Å from the defect's middle), Bader charge (e), and initial-state shift (eV; Ga 2p, In 3d, O 1s and Zn 2p) from its own site in the perfect crystal, or for one of the defect's own atoms from its reference", "rows": ["Li1 0.000 0.000 0.000 +0.86 –", "O2 -0.028 -0.019 -1.952 -1.29 -0.81", "O3 0.061 1.933 0.442 -1.32 -0.81", "O4 1.706 -0.912 0.440 -1.32 -0.81", "O5 -1.727 -0.995 0.306 -1.32 -0.85", "O6 0.072 0.039 2.448 -1.31 -0.72", "Ga7 0.040 1.912 2.493 +1.93 -0.49", "Ga8 1.679 -0.923 2.492 +1.93 -0.49", "Zn9 -1.626 -0.939 2.552 +1.34 -0.46", "Zn10 1.632 -2.816 0.022 +1.32 -0.35", "Zn11 -1.626 2.822 0.028 +1.32 -0.35", "Ga12 1.645 2.844 0.120 +1.92 -0.39", "Ga13 3.289 0.002 0.120 +1.92 -0.39", "Ga14 -1.682 -2.849 0.089 +1.92 -0.39", "Ga15 -3.311 -0.031 0.086 +1.92 -0.39", "In16 -0.001 1.879 -2.925 +1.93 -0.34"]}, "primitive_cell_Å": ["6.6346 0.0248 0.0275", "-1.6479 2.8543 0.0000", "1.6985 0.9806 8.6074"], "supercell_matrix": [[-2, -3, 1], [0, 3, -1], [-1, -3, -1]], "nearest_image_Å": 13.2}, "run_times": ["r²SCAN relaxation in VASP, with core levels and a triplet's single point (168 atoms): 1,771 s on 16 vCPUs (Intel Xeon).", "r²SCAN relaxation of the perfect cell in VASP, with core levels (168 atoms): 1,183 s on 16 vCPUs (AMD EPYC).", "r²SCAN single point in VASP, and its Bader charges in critic2, 2 runs (168 atoms): 760 to 2,211 s each on 16 vCPUs (AMD EPYC).", "r²SCAN single points without a core hole and with each, in VASP, from a semilocal warm-up, 4 runs (168 atoms): 829 to 2,975 s each on 16 vCPUs (AMD EPYC, Intel Xeon).", "HSE06 single point without a core hole, in VASP, from a semilocal warm-up, 2 runs (168 atoms): 2,766 to 3,777 s each on 16 vCPUs (AMD EPYC).", "HSE06 single point with a core hole, in VASP, from a semilocal warm-up, 9 runs (168 atoms): 1,984 to 4,240 s each on 16 vCPUs (AMD EPYC, Intel Xeon).", "PBEsol single points without a core hole and with each, in VASP, from a semilocal warm-up, 4 runs (168 atoms): 487 to 3,202 s each on 16 vCPUs (AMD EPYC, Intel Xeon).", "PBEsol single point without a core hole, in VASP, from a semilocal warm-up (168 atoms): 293 s on 16 vCPUs (AMD EPYC)."]}